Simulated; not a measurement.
{"formula": "MoPd14Cu", "space_group": "P4/mmm", "property": "electric field gradients and quadrupole couplings", "method": {"name": "r²SCAN", "program": "our DFT code", "known_error": "In our tests on 74 crystals, 83 quadrupole couplings of various elements lay typically 10% from the measured ones, and within 25% four times in five, though small ones can be far off."}, "notes": ["The gradients are for atoms at rest. Vzz is the tensor's principal value of largest size. A coupling is the size of eQVzz/h, for the isotope's tabulated quadrupole moment Q (Stone, IAEA, INDC(NDS)-0833, 2021). A site's number counts its element's sites in the structure's order."], "caution": "Some of these results are doubtful; see the notes after them.", "values": {"sites": {"Mo": {"Vzz_1e21_V_per_m2": null}, "Pd1": {"Vzz_1e21_V_per_m2": 0.66, "asymmetry": 0.0, "isotope": "105Pd", "quadrupole_coupling_size_MHz": 10.5, "highest_NQR_line_MHz": 3.16}, "Pd2": {"Vzz_1e21_V_per_m2": -2.67, "asymmetry": 0.0, "isotope": "105Pd", "quadrupole_coupling_size_MHz": 42.6, "highest_NQR_line_MHz": 12.8}, "Pd3": {"Vzz_1e21_V_per_m2": -1.15, "asymmetry": 0.51, "isotope": "105Pd", "quadrupole_coupling_size_MHz": 18.4, "highest_NQR_line_MHz": 5.27}, "Pd4": {"Vzz_1e21_V_per_m2": 7.68, "asymmetry": 0.01, "isotope": "105Pd", "quadrupole_coupling_size_MHz": 123, "highest_NQR_line_MHz": 36.8}, "Pd5": {"Vzz_1e21_V_per_m2": 5.69, "asymmetry": 0.15, "isotope": "105Pd", "quadrupole_coupling_size_MHz": 90.8, "highest_NQR_line_MHz": 27.1}, "Cu": {"Vzz_1e21_V_per_m2": 1.25, "asymmetry": 0.0, "Vzz_axis": "along c", "isotope": "63Cu", "quadrupole_coupling_size_MHz": 6.64, "highest_NQR_line_MHz": 3.32}}}, "structure": {"cell": {"a": 5.531, "c": 7.7}, "sites": [["Mo", "1a", 0, 0, 0], ["Pd", "1b", 0, 0, 0.5], ["Pd", "1d", 0.5, 0.5, 0.5], ["Pd", "2e", 0, 0.5, 0.5], ["Pd", "2f", 0, 0.5, 0], ["Pd", "8r", 0.2487, 0.2487, 0.2413], ["Cu", "1c", 0.5, 0.5, 0]], "relaxed_in": "r²SCAN", "starting_structure": "a calculated one from the Alexandria database"}, "ground_state": {"method": "r²SCAN", "program": "our DFT code", "energy_above_hull_meV_per_atom": 17, "magnetic_order": "none"}, "notes_on_the_results": {"notes": ["In 10²¹ V/m², Vzz comes out as −0.04 (asymmetry 0.00) at Mo. That isn't given as a value, since it changes much with the k-points.", "By Löwdin's projections, Cu's d orbitals hold 9.76 electrons, and dxy + dx²−y² − (dxz + dyz)/2 − dz² is +0.03, with z along the axis of Vzz. These counts move charge from anions to cations, so they compare only between sites with like neighbours, and to about 0.03 electron. A positive imbalance makes Vzz more positive, but uneven p orbitals, which aren't counted, often outweigh it.", "The gradient at Pd1, Pd2, Pd3, Pd4 and Pd5 is what is left of large parts that cancel. In our repeats of gradients over 0.3 × 10²¹ V/m² that passed our other checks, our DFT code's and VASP's sizes differed by over a quarter at 3 of 36 sites of Pd and 12 of 55 of Pt.", "At Pd1, Pd2, Pd3, Pd4 and Pd5, a coarser mesh of k-points may change the gradient by up to a quarter, or by 0.04 × 10²¹ V/m² where it is small."]}, "run_times": {"this_property": ["Our DFT code, r²SCAN single point with electric field gradients (16 atoms, 768 k-points): 31 s on 16 vCPUs (Intel Xeon).", "Our DFT code, r²SCAN single point with electric field gradients (16 atoms, 392 k-points): 1.7 min on 4 vCPUs (Intel Xeon).", "Our DFT code, r²SCAN single point (16 atoms, 864 k-points): 50 s on 16 vCPUs (Intel Xeon).", "Together these used 28 vCPU-minutes."]}}